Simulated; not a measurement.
{"formula": "Cs2PbMnBr6", "space_group": "P-3m1", "property": "magnetic ground state among collinear orders", "method": {"name": "r²SCAN+U+rVV10 (U = 1.7 eV on Mn)", "program": "dft", "known_error": "On oxides and halides with a U in our tests, it told rightly whether a magnet has a net moment or is an antiferromagnet in 158 of 184, missed measured ordered moments by 0.3 μB on average, and gave an order to 10 of 11 that really have none. Its competing phases and elements may have used any of our builds. Put on one zero, their energies agreed within 0.13 meV per atom in nine of ten, but about one magnetic run in fifty ended in another state."}, "notes": ["The moments are spins alone, and a site's is that within a sphere whose radius is about 0.4 of its atom's shortest bond.", "The values with spin–orbit coupling rest on a further run, with no atom moved and the spins started along c. All the others leave it out.", "In our tests on five chlorides and bromides, the gap in r²SCAN with a U was up to 1.5 eV too narrow.", "With spin–orbit coupling a gap in r²SCAN+U+rVV10 is usually too narrow, so it needn't be nearer the real one than the gap without."], "caution": "Some of these results are doubtful; see the notes after them.", "values": {"magnetic_order": "antiferromagnetic", "kind_of_order_is_decided_in_this_method": true, "net_moment_μB_per_formula_unit": 0.0, "site_moments_μB": {"Mn": [4.57, -4.57]}, "with_spin_orbit": {"sizes_of_spin_moments_μB": {"Mn": 4.57}}, "without_it_on_the_same_k_points": {"sizes_of_spin_moments_μB": {"Mn": 4.57}}, "list_of_orders": [{"order": "the ground state's order (spins opposed in all of the Mn–Mn pairs at 7.04 Å and 2/3 at 7.68 Å)", "energy_meV_per_magnetic_atom": -1.2}, {"order": "spins opposed in none of the Mn–Mn pairs at 7.04 Å and 2/3 at 7.68 Å", "energy_meV_per_magnetic_atom": -0.9}, {"order": "spins opposed in all of the Mn–Mn pairs at 7.04 Å and none at 7.68 Å", "energy_meV_per_magnetic_atom": -0.2}, {"order": "parallel spins", "energy_meV_per_magnetic_atom": 0}]}, "structure": {"cell": {"a": 7.679, "c": 7.043}, "sites": [["Cs", "2d", "1/3", "2/3", 0.2754], ["Pb", "1a", 0, 0, 0], ["Mn", "1b", 0, 0, 0.5], ["Br", "6i", 0.1682, 0.8318, 0.72]], "relaxed_in": "r²SCAN+U+rVV10 (U = 1.7 eV on Mn)", "starting_structure": "a calculated one from the Alexandria database"}, "ground_state": {"method": "r²SCAN+U+rVV10", "program": "dft", "energy_above_hull_meV_per_atom": 36}, "notes_on_the_results": {"notes": ["By their coarse meshes of k-points, the list's energies can be several meV off.", "Spins are opposed in all of the Mn–Mn pairs at 7.04 Å and in 2/3 at 7.68 Å. The spins form alternating (011) layers, 4.8 Å apart. With its spins parallel, the net moment is 5.00 μB per formula unit, which counts the spin outside the spheres too. The spins lie 7.0 Å or more apart and hardly couple, so they would be paramagnetic at all but the lowest temperatures.", "This is the lowest state found from four collinear starts. The list's distances and energies, per Mn, are from rougher runs with fewer k-points, on the structure relaxed from parallel spins. With the full k-points, and relaxed only where that promised a gain, this state lies 1.2 meV per Mn below parallel spins. Relaxing this order promised next to no gain, so its structure is the one to which the parallel start relaxed."]}}